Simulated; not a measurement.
{"subject": "Diffusion of one Mo adatom at a close-packed step of V(110)", "series": ["Adatoms at a close-packed step of V(110), in which the adatom changes", "Mo adatoms at a close-packed step of metals' bcc (110) faces, in which the substrate's metal changes"], "substrate": "The cell has V₈₀ and one adatom, in 10.25 × 11.07 Å at 90°, and is 24.1 Å high. It was cut from the bcc crystal (a = 2.959 Å in PBEsol), with close-packed rows along x, and its lowest 40 atoms are held. The slab is the vicinal (5 4 1) face, whose straight steps have no kinks and lie only four or five rows apart. In PBEsol the slab's moments of over 0.3 μB are all parallel. The clean slab was relaxed in each semilocal method, also from one random shake, which found nothing lower by over 0.02 eV. No other reconstruction was tried, whatever the real face does.", "method": {"PBEsol": "Plane-wave PAW in the DFT code, with a cutoff of 420 eV (the middle of a smooth one), 3 × 3 k-points centred on Γ, Gaussian smearing of 0.15 eV extrapolated to zero, and a dipole correction. Spin is collinear, with a free moment. Each site and saddle is converged to 0.03 eV/Å on DFT's own forces, and each saddle's DFT curvature along its path is negative or nearly zero, unless a doubt says otherwise. Forces had an SCF tolerance of 1e-6 eV an atom, which is looser than the default. Each energy had the default, and the program's search for lower electronic states. In a magnetic slab that search keeps the order of the slab's moments.", "r²SCAN+rVV10": "Converged in the same way at its own lattice constant (+0.6%), with a cutoff of 450 eV. Its points began at PBEsol's, and it had no search of its own for other sites or paths.", "RPBE": "Converged in the same way at its own lattice constant (+2.1%), with a cutoff of 420 eV. Its points began at PBEsol's, and it had no search of its own for other sites or paths.", "search": "The learned potential PET-OMat-S v1.0.0 and then PET-OMAD-S v1.0.0, corrected to this case's 47 PBEsol points, proposed the structures. From 21 unlike places it found 4 sites and traced 3 paths between sites, and 2 exchanges with one surface atom, of which DFT followed the lowest if it came within about 0.6 eV of the hops. Every energy here is DFT's, but which sites a saddle joins, and the stability of each point in other directions, rest on that corrected potential.", "left_out": "The energies have no zero-point or thermal part, and no spin–orbit coupling. The cell is neutral, and the surface has no defects but those named."}, "known_errors": ["Against 5 measured barriers along steps, r²SCAN+rVV10's median error is 35% (0.27 eV), and against 10 measured Ehrlich–Schwoebel barriers it is 0.15 eV (120% of their mean size), with 0.68 eV the worst. PBEsol's are 39% and 136%, and RPBE's 30% and 98%. Always guessing the median measured value would err by 18% and 0.05 eV (44%), so both miss our marks. It was noticed afterwards that one measured descent probably counts from a trap at the step's brink. Counted so, r²SCAN+rVV10's median error falls to 0.10 eV (85%), which still misses. Real steps have kinks, at which descent can be easier. On flat faces, mostly of metals, r²SCAN+rVV10's barriers have a median error of 26% against 87 measurements, which misses our mark of 20%.", "Against 26 measured adsorption energies of metal atoms, nearly all on metals, r²SCAN+rVV10's median error is 26% (0.53 eV; always guessing the measured median gives 15%), and it binds too strongly in 21. That misses our mark of 10%.", "A harder search from other starts, begun on another potential, was made for 7 random cases of this sort (1 slower one had not ended, and may do worse). It changed none of 27 barriers by over 0.03 eV, and 1 more had a value in only one of the searches. Rearranged structures are only met by chance, and it met one over 0.1 eV below the usual search's lowest in none of those cases.", "In 4 random cases at steps, one more layer with a finer k-mesh and more vacuum changed barriers by a mean of 0.02 eV (4% of their mean size) and at most 0.05 eV, and adsorption energies by a mean of 0.01 eV (1% or less of their mean size) and at most 0.01 eV. It changed one case's Ehrlich–Schwoebel barriers by more, from +0.09 to -0.06 eV by a hop, and from -0.07 to -0.16 by exchange. Wider terraces weren't tried. "], "meanings": "An adsorption energy is from the clean slab and the free atom, and is negative where the atom binds. The terrace's hop runs along the step, between the first and second rows behind the edge's own. A barrier for descending counts from the lowest site at the brink, or from the terrace's if the brink has none. An Ehrlich–Schwoebel barrier is the descent's saddle less that of the terrace's hop. In an exchange the adatom takes the place of an atom of the edge, and pushes it out to the step's foot. Exchange on the terrace and along the foot isn't covered, though on some (100) faces it is the terrace's easier move.", "doubts": ["Some of these results are doubtful; see the notes after them."], "energies_eV": {"barrier for hopping on the terrace": {"PBEsol": 0.227, "RPBE": 0.225}, "barrier for hopping along the step's foot": {"PBEsol": 0.231, "r²SCAN+rVV10": 0.247, "RPBE": 0.249}, "barrier for descending by a hop": {"PBEsol": 1.498, "r²SCAN+rVV10": 1.901, "RPBE": 1.479}, "Ehrlich–Schwoebel barrier, by a hop": {"RPBE": 1.308}, "barrier for descending by exchange": {"PBEsol": 0.069, "r²SCAN+rVV10": 0.155, "RPBE": 0.094}, "Ehrlich–Schwoebel barrier, by exchange": {"RPBE": -0.078}, "energy at the step's foot, from the terrace": {"r²SCAN+rVV10": -0.688, "RPBE": -0.87}, "adsorption energy at the step's foot": {"PBEsol": -6.806, "r²SCAN+rVV10": -5.341, "RPBE": -5.42}, "adsorption energy in the rearranged structure": {"PBEsol": -7.044}}, "agreement_between_methods": ["The barrier for hopping along the step's foot spans 0.018 eV among these 3 methods, or 7% of their mean size.", "They disagree on the sign of the Ehrlich–Schwoebel barrier, by exchange.", "The adsorption energy at the step's foot spans 1.465 eV among these 3 methods, or 25% of their mean size.", "Of descent by a hop and descent by exchange, descent by exchange is lower in PBEsol, r²SCAN+rVV10 and RPBE."], "rates_per_second": {"about": "At 25, 100, 250 and 400 °C, for crossing one copy of that saddle from the site that its barrier counts from, by transition-state theory with no tunnelling or recrossing. Every method takes PBEsol's prefactors, which treat the adatom alone, on a held slab, as a quantum harmonic oscillator. The prefactors haven't been checked against measurements, and an error of 0.1 eV in a barrier changes a rate 49-fold at 25 °C and 5.6-fold at 400 °C.", "hopping on the terrace": {"prefactor": "1.9e12, 1.9e12, 1.9e12, 1.9e12 (from vibrations of 1.9, 3.0 and 6.6 THz at the site, and 3.0 and 6.7 THz across the saddle)", "PBEsol": "2.8e8, 1.6e9, 1.2e10, 3.8e10", "r²SCAN+rVV10": "7.4e8, 3.6e9, 2.2e10, 5.9e10", "RPBE": "3.0e8, 1.8e9, 1.3e10, 4.0e10", "fastest_over_slowest": "2.6, 2.2, 1.7, 1.5"}, "hopping along the step's foot": {"prefactor": "2.1e12, 2.1e12, 2.1e12, 2.1e12 (from vibrations of 2.0, 3.1 and 6.0 THz at the site, and 3.1 and 6.0 THz across the saddle)", "PBEsol": "2.6e8, 1.6e9, 1.2e10, 3.9e10", "r²SCAN+rVV10": "1.4e8, 9.6e8, 8.7e9, 3.0e10", "RPBE": "1.3e8, 9.1e8, 8.3e9, 2.9e10", "fastest_over_slowest": "2, 1.8, 1.5, 1.4"}, "descending by a hop": {"prefactor": "2.3e12, 2.3e12, 2.3e12, 2.3e12 (from vibrations of 2.0, 3.3 and 6.8 THz at the site, and 3.0 and 6.5 THz across the saddle)", "PBEsol": "1.1e-13, 1.4e-8, 8.6e-3, 1.4e1", "r²SCAN+rVV10": "1.7e-20, 4.9e-14, 1.1e-6, 1.4e-2", "RPBE": "2.3e-13, 2.5e-8, 1.3e-2, 1.9e1", "fastest_over_slowest": "1.4e7, 5.0e5, 1.2e4, 1.4e3"}, "descending by exchange": {"prefactor": "1.9e12, 1.9e12, 1.9e12, 1.9e12 (assumed to be that for hopping on the terrace, so these rates may be tenfold off or more)", "note": "The barrier is under 3 kT from 25 °C in PBEsol, and from 100 °C in RPBE, and from 400 °C in r²SCAN+rVV10. The motion is then no longer by separate hops, and the rate is only a scale.", "PBEsol": "1.3e11, 2.2e11, 4.1e11, 5.8e11", "r²SCAN+rVV10": "4.6e9, 1.5e10, 6.2e10, 1.3e11", "RPBE": "4.9e10, 1.0e11, 2.4e11, 3.8e11", "fastest_over_slowest": "28, 15, 6.7, 4.4"}}, "sites_and_saddles_in_PBEsol": {"terrace site": {"nearest_neighbours_A": "1 V at 2.24, 1 V at 2.26, 1 V at 2.56", "distance_beyond_the_edge's_row_A": -3.67, "height_over_the_edge's_row_A": 1.74, "most_displaced_atom_of_the_slab": "V, by 0.24 Å", "adatom's_Bader_charge_e": -0.48, "adatom's_Hirshfeld_moment_muB_along_the_top_layer's": 0.01, "change_in_the_work_function_eV": -0.25, "atoms_around_the_adatom_A": "Mo 0.00 0.00 0.00; V 0.93 0.80 -1.87; V -0.79 -1.58 -1.41; V -1.68 0.86 -1.73; V 1.77 -1.61 -1.28; V 0.06 -0.75 -3.62; V 0.04 3.20 -2.11; V -3.38 -1.54 -1.29; V 3.53 0.73 -1.73; V 0.26 -3.97 -1.00"}, "saddle on the terrace": {"energy_over_the_terrace_site_eV": 0.227, "nearest_neighbours_A": "1 V at 2.19, 1 V at 2.23", "distance_beyond_the_edge's_row_A": -3.6, "height_over_the_edge's_row_A": 1.8, "most_displaced_atom_of_the_slab": "V, by 0.33 Å", "adatom's_Bader_charge_e": -0.42, "adatom's_Hirshfeld_moment_muB_along_the_top_layer's": 0.0, "change_in_the_work_function_eV": -0.23, "adatom's_rough_share_of_the_motion_along_the_path": 0.87}, "site at the brink": {"energy_over_the_terrace_site_eV": -0.042, "nearest_neighbours_A": "1 V at 2.15, 1 V at 2.31, 1 V at 2.55", "distance_beyond_the_edge's_row_A": -1.07, "height_over_the_edge's_row_A": 1.66, "most_displaced_atom_of_the_slab": "V, by 0.25 Å", "adatom's_Bader_charge_e": -0.49, "adatom's_Hirshfeld_moment_muB_along_the_top_layer's": 0.0, "change_in_the_work_function_eV": -0.18, "atoms_around_the_adatom_A": "Mo 0.00 0.00 0.00; V -0.65 -1.51 -1.39; V 1.01 0.93 -1.85; V -1.60 1.01 -1.71; V 1.89 -1.44 -1.33; V 0.19 -0.62 -3.58; V -3.25 -1.12 -1.36; V 0.10 3.37 -2.17; V 3.56 0.89 -1.70"}, "saddle of the descent by a hop": {"energy_over_the_terrace_site_eV": 1.457, "nearest_neighbours_A": "1 V at 2.08, 1 V at 2.14", "distance_beyond_the_edge's_row_A": 0.35, "height_over_the_edge's_row_A": 1.49, "most_displaced_atom_of_the_slab": "V, by 0.42 Å", "adatom's_Bader_charge_e": -0.26, "adatom's_Hirshfeld_moment_muB_along_the_top_layer's": -0.01, "change_in_the_work_function_eV": -0.21, "adatom's_rough_share_of_the_motion_along_the_path": 0.84, "atoms_around_the_adatom_A": "Mo 0.00 0.00 0.00; V 1.42 0.19 -1.51; V -1.38 0.13 -1.63; V 0.39 2.42 -1.79; V 0.41 -1.58 -3.04; V -0.39 0.87 -3.62; V -2.23 2.55 -1.85"}, "saddle of the descent by exchange": {"energy_over_the_terrace_site_eV": 0.028, "nearest_neighbours_A": "1 V at 2.19, 1 V at 2.37, 1 V at 2.49, 1 V at 2.55", "distance_beyond_the_edge's_row_A": -0.94, "height_over_the_edge's_row_A": 1.5, "most_displaced_atom_of_the_slab": "V, by 0.40 Å", "adatom's_Bader_charge_e": -0.55, "adatom's_Hirshfeld_moment_muB_along_the_top_layer's": 0.0, "change_in_the_work_function_eV": -0.2, "adatom's_rough_share_of_the_motion_along_the_path": 0.23}, "site at the step's foot": {"nearest_neighbours_A": "1 V at 2.29, 1 V at 2.40, 1 V at 2.52, 1 V at 2.68", "distance_beyond_the_edge's_row_A": 2.35, "height_over_the_edge's_row_A": -0.13, "most_displaced_atom_of_the_slab": "V, by 0.14 Å", "adatom's_Bader_charge_e": -0.64, "adatom's_Hirshfeld_moment_muB_along_the_top_layer's": 0.0, "change_in_the_work_function_eV": -0.01, "atoms_around_the_adatom_A": "Mo 0.00 0.00 0.00; V 0.82 0.75 -2.01; V -0.86 -1.65 -1.51; V -0.87 2.35 -0.24; V -1.80 0.72 -1.86; V 1.76 -1.65 -1.44; V 1.61 2.29 -0.29; V -0.04 -0.84 -3.75; V 3.37 0.73 -1.84; V -0.07 3.14 -2.38; V -3.42 -1.62 -1.43; V -3.43 2.23 -0.35; V 0.01 -4.02 -1.04"}, "saddle along the step's foot": {"energy_over_the_terrace_site_eV": -0.865, "nearest_neighbours_A": "1 V at 2.25, 2 V at 2.39", "distance_beyond_the_edge's_row_A": 2.26, "height_over_the_edge's_row_A": -0.12, "most_displaced_atom_of_the_slab": "V, by 0.21 Å", "adatom's_Bader_charge_e": -0.6, "adatom's_Hirshfeld_moment_muB_along_the_top_layer's": 0.01, "change_in_the_work_function_eV": 0.01, "adatom's_rough_share_of_the_motion_along_the_path": 0.81}, "rearranged structure": {"energy_over_the_terrace_site_eV": -1.333, "nearest_neighbours_A": "1 V at 2.48, 2 V at 2.51, 2 V at 2.54, 1 V at 2.56, 1 V at 2.94, 2 V at 2.96", "distance_beyond_the_edge's_row_A": 0.0, "height_over_the_edge's_row_A": 0.15, "most_displaced_atom_of_the_slab": "V, by 2.52 Å, with its neighbours 1 V at 2.28, 1 V at 2.35, 1 Mo at 2.51, 1 V at 2.64 Å", "adatom's_Bader_charge_e": -0.79, "adatom's_Hirshfeld_moment_muB_along_the_top_layer's": 0.0, "change_in_the_work_function_eV": -0.03, "atoms_around_the_adatom_A": "Mo 0.00 0.00 0.00; V 0.81 0.78 -2.21; V 2.50 -0.10 -0.13; V 0.79 -2.38 0.14; V -0.90 2.33 -0.47; V -0.91 -1.63 -1.73; V -2.56 -0.03 -0.17; V -1.76 0.77 -2.23; V 1.69 -1.62 -1.82; V 1.68 2.40 -0.48; V 3.39 0.77 -2.19; V -0.02 3.17 -2.63; V -0.03 -0.81 -4.06"}}, "clean_surface": {"work_function_eV": {"PBEsol": 4.48, "r²SCAN+rVV10": 4.45, "RPBE": 4.24}, "largest_Hirshfeld_moment_of_an_atom_muB": {"PBEsol": 0.64, "r²SCAN+rVV10": 2.31, "RPBE": 1.67}}, "free_atom": {"moment_muB": {"PBEsol": 6.0, "r²SCAN+rVV10": 6.0, "RPBE": 6.0}}, "notes_on_the_results": {"doubts": ["The search met a structure in which the atom has gone beneath the surface, or displaced or reacted with its atoms, and which is 0.24 eV lower in PBEsol. So any barriers are those of a metastable adatom, and the barrier to that structure, which wasn't calculated, may be lower.", "For the saddle along the step's foot, the program warned in r²SCAN+rVV10 that a lower magnetic order may exist.", "For the clean slab, the program warned in RPBE of saddle point."]}, "run_times": ["r²SCAN+rVV10 relaxation of a bulk metal in the DFT code (1 atoms): 10 s on 8 vCPUs (AMD EPYC).", "r²SCAN+rVV10 relaxation of a clean slab (80 atoms): 12,886 s on 16 vCPUs (AMD EPYC).", "PBEsol relaxation of a bulk metal in the DFT code (1 atoms): 11 s on 8 vCPUs (AMD EPYC).", "PBEsol relaxation of a clean slab, 2 runs (80 atoms): 578 to 2,533 s each on 16 vCPUs (Intel Xeon).", "search for sites and paths on the learned potential PET-OMat-S v1.0.0 (81 atoms): 194 s on 8 vCPUs (Intel Xeon).", "PBEsol single points that steer the search in the DFT code, 7 runs (81 atoms): 29 to 45 s each on one H100.", "search for sites and paths on the learned potential PET-OMAD-S v1.0.0, corrected to the DFT points so far, 4 runs (81 atoms): 152 to 287 s each on 8 vCPUs (AMD EPYC, Intel Xeon).", "PBEsol points that settle a minimum, and its search for lower states, in the DFT code, 4 runs (81 atoms): 51 to 78 s each on one H100.", "PBEsol points that settle a saddle, and its search for lower states, in the DFT code, 5 runs (81 atoms): 60 to 84 s each on one H100.", "PBEsol single point of a clean slab, with the search for lower states, in the DFT code (80 atoms): 1,131 s on 16 vCPUs (Intel Xeon 6975P-C).", "PBEsol states of a free atom in the DFT code (1 atoms): 10 s on 8 vCPUs (AMD EPYC).", "PBEsol single points for the adatom's vibrations in the DFT code, 6 runs (81 atoms): 35 to 49 s each on one H100.", "r²SCAN+rVV10 single point of a clean slab, with the search for lower states, in the DFT code (80 atoms): 1,281 s on 16 vCPUs (AMD EPYC 9755).", "r²SCAN+rVV10 states of a free atom in the DFT code (1 atoms): 25 s on 8 vCPUs (AMD EPYC).", "r²SCAN+rVV10 points that settle a minimum, and its search for lower states, in the DFT code, 3 runs (81 atoms): 89 to 116 s each on one H100.", "r²SCAN+rVV10 points that settle a saddle, and its search for lower states, in the DFT code, 5 runs (81 atoms): 100 to 154 s each on one H100.", "RPBE relaxation of a bulk metal in the DFT code (1 atoms): 10 s on 8 vCPUs (AMD EPYC).", "RPBE relaxation of a clean slab, 2 runs (80 atoms): 607 to 1,824 s each on 16 vCPUs (AMD EPYC 9755, Intel Xeon 6975P-C).", "RPBE single point of a clean slab, with the search for lower states, in the DFT code (80 atoms): 1,165 s on 16 vCPUs (Intel Xeon 6975P-C).", "RPBE states of a free atom in the DFT code (1 atoms): 9 s on 8 vCPUs (AMD EPYC).", "RPBE points that settle a minimum, and its search for lower states, in the DFT code, 3 runs (81 atoms): 90 to 203 s each on one H100.", "RPBE points that settle a saddle, and its search for lower states, in the DFT code, 5 runs (81 atoms): 99 to 227 s each on one H100."]}